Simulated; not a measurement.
{"subject": "4H-SiC with Zn on 6.25% of the Si sites (3.0×10²¹ cm⁻³)", "series": ["Dopants on 6.25% of the Si sites of 4H-SiC (3.0×10²¹ cm⁻³)", "Zn on Si in 4H-SiC"], "host": {"name": "4H-SiC", "space_group": "P6_3mc", "conventional_vectors_ang": {"a": [1.539, -2.665, 0.0], "b": [-3.078, 0.0, 0.0], "c": [0.0, 0.0, -10.077]}, "about": "Its lattice was relaxed beforehand in our DFT code, with r²SCAN.", "conduction_edge_at": "M", "valence_edge_at": "Γ"}, "cell": {"about": "One neutral dopant in a periodic cell with the undoped lattice, so the dopants form an ordered array, all of them substitutional, with no pairs, clusters or compensating defects. It doesn't show whether so much can be dissolved, or how much of it would be active in a real sample. In particular, one neutral dopant can't form a negative DX centre by taking another's electron.", "formula": "Si15C16Zn", "nearest_dopants_apart_ang": 6.2, "vectors_ang": [[6.156, 0.0, 0.0], [-3.078, 5.331, 0.0], [0.0, 0.0, 10.077]]}, "structure": {"method": "r²SCAN in VASP 6.6.1 (our patched build), on a k-mesh of 4×4×4, shifted off Γ, with our own optimiser. PBEsol first relaxed 12 starts with no symmetry in a cell of 72 atoms: the dopant on each of the 2 distinct sites, and on the best one or two, with its neighbours moved out or in, with a bond broken in either of two ways, and shaken. r²SCAN then relaxed the lowest few there, each with the symmetry that it nearly had, and the best once more with no symmetry and a bond stretched. The lowest, and up to three others that might be lower at this concentration, were then relaxed in this cell. A form with less symmetry is taken only if it's lower by about 0.03 eV. In r²SCAN, a dopant whose valence differs from the replaced atom's began with a moment, and unless one is given lost it, or was lower without it. A hybrid's own relaxation, which wasn't run, might trap a carrier that this leaves free. On a k-mesh of 6×6×6, shifted off Γ, the best form's forces were large, so it was relaxed again there. The other forms' energies are from before that, on the first mesh.", "site": "Si 2b, beside 4 C (hexagonal)", "point_group": "3m", "keeps_the_site's_symmetry": true, "dopant's_move_ang": 0.06, "bonds_ang": ["C 1.968", "C 2.050", "C 2.050", "C 2.050"], "moment_bohr_magnetons": 0.42, "the_replaced_atom's_bonds_ang": ["C 1.886", "C 1.886", "C 1.886", "C 1.895"], "atoms_near_the_dopant_ang": ["Zn 0.000 0.000 0.000", "C 0.000 0.000 1.968", "C 1.651 0.953 -0.756", "C -1.651 0.953 -0.756", "C 0.000 -1.906 -0.756", "Si 1.530 0.883 2.478", "Si -1.530 0.883 2.478", "Si 0.000 -1.767 2.478"], "other_forms": [{"energy_over_it_eV": 0.06, "site": "Si 2a, beside 4 C (quasi-cubic)", "point_group": "3m", "keeps_the_site's_symmetry": true, "dopant's_move_ang": 0.07, "bonds_ang": ["C 1.974", "C 2.045", "C 2.045", "C 2.045"], "moment_bohr_magnetons": 0.63}], "notes": ["Another site or form lies close, and the other methods might prefer it."]}, "lattice_strain": {"method": "r²SCAN in VASP 6.6.1 (our patched build): the doped cell's stress, less the undoped cell's and corrected for the plane waves' cutoff and the forces left on its atoms, over the host's stiffness. This is the strain that would free the cell, to first order, averaged over the dopant's orientations. It includes the free carriers' own effect. The bands below are at the undoped lattice, and the gap's further change is the undoped host's under this strain, in r²SCAN.", "known_error": "Against measured lattices, for 17 dopants in Si, Ge, diamond, GaAs, GaSb and two oxides, the median error in the strain over the dopants' density was 0.25 Å³, or 9%, with every sign right, which passed our check. In those oxides, Nb's in SrTiO₃ was 1% too large, and Sn's in In₂O₃ 37% too small. It has no layered host.", "mean_linear_strain_percent": 0.433, "by_axis_percent": {"across c": 0.181, "along c": 0.936}, "linear_strain_over_the_dopants'_density_ang3": 1.43, "gap's_further_change_eV": -0.053}, "bands": {"method": "Each method is a self-consistent run in VASP 6.6.1 (our patched build) on the structure above, with a Gaussian smearing of 0.08 eV and no spin–orbit coupling. Our own script unfolds its orbitals by projecting them on the host's Bloch states. A doped cell's band edge is where most of the weight of the host's edge state has gone, so the dopant's own states may lie in the gap beyond it. Where the dopant splits degenerate states, an edge or valley is the mean of those that fold onto one k-point of the cell. Changes are from the same cell with no dopant, and an edge's own shift is against the mean potential at the cores of the host's atoms beyond the dopant's neighbours. A share on an atom is that of the weight within all the atoms' spheres. Carriers count as free where over half of their orbital (or 35%, if that gives a whole number of them) lies on the host's few states nearest the edge, or nearly all on its nearest dozen, and the edge itself holds some. Two filled orbitals that share one such state evenly count as one. The plane waves reach 430 eV, with the PAW files C_GW, Si_GW and Zn_GW. Levels are from the doped cell's valence edge, and their ranges are over the k-points that were run. The dopant's own are the states with over a quarter of their weight on it, within the energies that were looked at. For these levels, an edge that isn't well defined is taken as the undoped cell's, aligned by the potential at the cores, or, in a cell with no free carriers or partly filled band, as its lowest empty level, if that is higher.", "known_error": "Which of a dopant's carriers are bound, and its own levels, weren't checked against measurements, and one dopant in a cell can't be a mixture of charge states. Mo on 6.25% of In₂O₃'s In sites has no free electrons here in HSE06, though measured Mo-doped films have 2 to 5×10²⁰ cm⁻³. In our tests on F in ZnO and Al in Si, a cutoff of 620 eV with finer grids moved the meta-GGAs' change of gap, Fermi level and mass by at most 1%. For Al in 54 atoms of Si, a finer k-mesh moved HSE06's by 3%, 1% and under 1%. The array's shape matters. For 147 dopants in two shapes of cell, scaled to one concentration, r²SCAN's change of gap differed by a median of 0.012 eV (28% of it), and for one in ten by over 0.04 eV, or more than its own size.", "HSE06, a screened hybrid": {"k_mesh": "3×3×3, through Γ", "spin": "It was started with a moment, and the array's moments are all parallel. An edge's level is the two spins' mean.", "outcome": "The dopant mixes so strongly with the host's valence band that its holes are neither clearly free nor clearly bound, so they are given no number, Fermi level or mass.", "moment_bohr_magnetons": {"in_the_dopant's_sphere": 0.02, "in_its_neighbours'": 0.06}, "undoped_gap_eV": 3.137, "conduction_edge": {"shift_eV": 0.282, "weight_kept_percent": 93, "on_the_dopant_percent": 2.6, "split_in_the_minority_spin_between": [{"shift_eV": 0.054, "weight_percent": 22}, {"shift_eV": 0.169, "weight_percent": 34}, {"shift_eV": 0.483, "weight_percent": 28}, {"shift_eV": 0.664, "weight_percent": 9}], "minority_spin_over_majority_eV": 0.005}, "valence_edge": {"note": "It isn't well defined, since the dopant spreads its weight over levels that lie well apart.", "split_in_the_majority_spin_between": [{"shift_eV": -0.238, "weight_percent": 62}, {"shift_eV": 1.074, "weight_percent": 30}]}, "impurity_bands_in_the_gap": [{"spin": "minority", "range_at_its_few_k_points_eV": [-0.15, 1.13], "on_the_dopant_percent": 17, "on_its_neighbours_percent": 45, "can_hold_electrons": 1}, {"spin": "majority", "range_at_its_few_k_points_eV": [-0.03, 1.07], "on_the_dopant_percent": 18, "on_its_neighbours_percent": 59, "can_hold_electrons": 1}, {"spin": "minority", "range_at_its_few_k_points_eV": [0.08, 1.13], "on_the_dopant_percent": 18, "on_its_neighbours_percent": 57, "can_hold_electrons": 1}], "energies_looked_at_eV": [-0.9, 6.9], "notes": ["Its k-mesh is too coarse to give a wide band's mean level or filling, and may part one such band into several entries."]}, "r²SCAN, a meta-GGA": {"k_mesh": "6×6×6, shifted off Γ", "spin": "It was started with a moment, and the array's moments are all parallel. An edge's level is the two spins' mean.", "outcome": "The dopant mixes so strongly with the host's valence band that its holes are neither clearly free nor clearly bound, so they are given no number, Fermi level or mass.", "moment_bohr_magnetons": {"in_the_dopant's_sphere": 0.05, "in_its_neighbours'": 0.2}, "undoped_gap_eV": 2.605, "conduction_edge": {"shift_eV": 0.289, "weight_kept_percent": 92, "on_the_dopant_percent": 2.8, "split_in_the_minority_spin_between": [{"shift_eV": 0.056, "weight_percent": 23}, {"shift_eV": 0.178, "weight_percent": 33}, {"shift_eV": 0.507, "weight_percent": 28}, {"shift_eV": 0.684, "weight_percent": 9}], "minority_spin_over_majority_eV": 0.015}, "valence_edge": {"note": "It isn't well defined, since the dopant spreads its weight over levels that lie well apart.", "split_in_the_majority_spin_between": [{"shift_eV": -0.253, "weight_percent": 54}, {"shift_eV": 0.587, "weight_percent": 38}]}, "impurity_bands_in_the_gap": [{"spin": "minority", "mean_eV": 0.08, "range_eV": [-0.18, 0.87], "filled_percent": 77, "on_the_dopant_percent": 18, "on_its_neighbours_percent": 44, "can_hold_electrons": 1}, {"spin": "majority", "mean_eV": 0.24, "range_eV": [-0.24, 0.59], "filled_percent": 39, "on_the_dopant_percent": 18, "on_its_neighbours_percent": 54, "can_hold_electrons": 1}, {"spin": "minority", "mean_eV": 0.49, "range_eV": [-0.05, 0.87], "filled_percent": 6, "on_the_dopant_percent": 19, "on_its_neighbours_percent": 57, "can_hold_electrons": 1}], "energies_looked_at_eV": [-0.9, 6.4]}, "TASK, a meta-GGA made for band gaps": {"k_mesh": "6×6×6, shifted off Γ", "spin": "It was started with a moment, and the array's moments are all parallel. An edge's level is the two spins' mean.", "outcome": "The dopant mixes so strongly with the host's valence band that its holes are neither clearly free nor clearly bound, so they are given no number, Fermi level or mass.", "moment_bohr_magnetons": {"in_the_dopant's_sphere": 0.05, "in_its_neighbours'": 0.2}, "undoped_gap_eV": 2.955, "conduction_edge": {"shift_eV": 0.297, "weight_kept_percent": 92, "on_the_dopant_percent": 2.5, "split_in_the_minority_spin_between": [{"shift_eV": 0.081, "weight_percent": 24}, {"shift_eV": 0.211, "weight_percent": 40}, {"shift_eV": 0.567, "weight_percent": 21}, {"shift_eV": 0.774, "weight_percent": 8}], "minority_spin_over_majority_eV": 0.013}, "valence_edge": {"note": "It isn't well defined, since the dopant spreads its weight over levels that lie well apart.", "split_in_the_majority_spin_between": [{"shift_eV": -0.262, "weight_percent": 54}, {"shift_eV": 0.628, "weight_percent": 38}]}, "impurity_bands_in_the_gap": [{"spin": "minority", "mean_eV": 0.08, "range_eV": [-0.19, 0.9], "filled_percent": 78, "on_the_dopant_percent": 18, "on_its_neighbours_percent": 43, "can_hold_electrons": 1}, {"spin": "majority", "mean_eV": 0.25, "range_eV": [-0.26, 0.63], "filled_percent": 39, "on_the_dopant_percent": 18, "on_its_neighbours_percent": 55, "can_hold_electrons": 1}, {"spin": "minority", "mean_eV": 0.5, "range_eV": [-0.07, 0.9], "filled_percent": 6, "on_the_dopant_percent": 19, "on_its_neighbours_percent": 57, "can_hold_electrons": 1}], "energies_looked_at_eV": [-0.9, 6.8]}, "LAK, a meta-GGA made for gaps and bonding": {"k_mesh": "6×6×6, shifted off Γ", "spin": "It was started with a moment, and the array's moments are all parallel. An edge's level is the two spins' mean.", "outcome": "The dopant mixes so strongly with the host's valence band that its holes are neither clearly free nor clearly bound, so they are given no number, Fermi level or mass.", "moment_bohr_magnetons": {"in_the_dopant's_sphere": 0.04, "in_its_neighbours'": 0.18}, "undoped_gap_eV": 3.008, "conduction_edge": {"shift_eV": 0.268, "weight_kept_percent": 93, "on_the_dopant_percent": 2.5, "split_in_the_minority_spin_between": [{"shift_eV": 0.058, "weight_percent": 23}, {"shift_eV": 0.176, "weight_percent": 35}, {"shift_eV": 0.47, "weight_percent": 26}, {"shift_eV": 0.651, "weight_percent": 8}], "minority_spin_over_majority_eV": 0.01}, "valence_edge": {"note": "It isn't well defined, since the dopant spreads its weight over levels that lie well apart.", "split_in_the_majority_spin_between": [{"shift_eV": -0.243, "weight_percent": 56}, {"shift_eV": 0.67, "weight_percent": 36}]}, "impurity_bands_in_the_gap": [{"spin": "minority", "mean_eV": 0.14, "range_eV": [-0.12, 0.92], "filled_percent": 78, "on_the_dopant_percent": 19, "on_its_neighbours_percent": 44, "can_hold_electrons": 1}, {"spin": "majority", "mean_eV": 0.31, "range_eV": [-0.16, 0.67], "filled_percent": 38, "on_the_dopant_percent": 19, "on_its_neighbours_percent": 55, "can_hold_electrons": 1}, {"spin": "minority", "mean_eV": 0.54, "range_eV": [0.03, 0.92], "filled_percent": 6, "on_the_dopant_percent": 20, "on_its_neighbours_percent": 57, "can_hold_electrons": 1}], "energies_looked_at_eV": [-0.9, 6.8]}}, "run_times": ["PBEsol relaxation of a doped cell in VASP, 12 runs (72 atoms): 208 to 407 s each on 8 vCPUs (AMD EPYC).", "r²SCAN relaxation of a doped cell in VASP, 3 runs (72 atoms): 864 to 1,135 s each on 32 vCPUs (AMD EPYC, Intel Xeon).", "r²SCAN relaxation of a doped cell in VASP (32 atoms): 336 s on 8 vCPUs (AMD EPYC).", "r²SCAN relaxation of a doped cell in VASP, 3 runs (32 atoms): 549 to 1,083 s each on 16 vCPUs (AMD EPYC).", "r²SCAN bands of the doped cell in VASP, 2 runs (32 atoms): 283 to 372 s each on 16 vCPUs (AMD EPYC).", "r²SCAN stress of the doped cell in VASP, 2 runs (32 atoms): 631 to 724 s each on 16 vCPUs (AMD EPYC).", "r²SCAN stress of the undoped cell in VASP (32 atoms): 356 s on 8 vCPUs (AMD EPYC).", "r²SCAN bands of the undoped cell in VASP (32 atoms): 273 s on 16 vCPUs (AMD EPYC).", "r²SCAN bands of the undoped cell with carriers in a uniform background in VASP (32 atoms): 234 s on 16 vCPUs (AMD EPYC).", "TASK bands of the doped cell in VASP (32 atoms): 667 s on 16 vCPUs (AMD EPYC).", "TASK bands of the undoped cell in VASP (32 atoms): 195 s on 16 vCPUs (AMD EPYC).", "TASK bands of the undoped cell with carriers in a uniform background in VASP (32 atoms): 292 s on 16 vCPUs (AMD EPYC).", "LAK bands of the doped cell in VASP (32 atoms): 578 s on 16 vCPUs (AMD EPYC).", "LAK bands of the undoped cell in VASP (32 atoms): 272 s on 16 vCPUs (AMD EPYC).", "LAK bands of the undoped cell with carriers in a uniform background in VASP (32 atoms): 132 s on 16 vCPUs (AMD EPYC).", "HSE06 bands of the doped cell in VASP (32 atoms): 2,986 s on 32 vCPUs (AMD EPYC).", "HSE06 bands of the undoped cell in VASP (32 atoms): 822 s on 32 vCPUs (AMD EPYC).", "HSE06 bands of the undoped cell with carriers in a uniform background in VASP (32 atoms): 1,322 s on 32 vCPUs (AMD EPYC)."]}